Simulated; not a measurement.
{"formula": "MnRuIr2", "space_group": "P4/mmm", "property": "relaxed structure and formation energy", "method": {"name": "r²SCAN", "program": "dft", "known_error": "On magnetic metals in our tests, it missed measured formation enthalpies by 0.08 eV per atom and volumes by 2% on average. Its competing phases and elements may have used any of our builds. Put on one zero, their energies agreed within 0.13 meV per atom in nine of ten, but about one magnetic run in fifty ended in another state."}, "notes": ["A learned potential took the relaxation's first steps, and DFT finished it. No distortion of lower symmetry was looked for, except any that an order of spins or orbitals brings, so the crystal may be unstable against one.", "The values with spin–orbit coupling rest on a further run, with no atom moved and the spins started along c. All the others leave it out.", "The hull is built from a list of measured and predicted phases of these elements, in the same method. Most of those were relaxed by a learned potential and then loosely by DFT, which in a few left the potential's cell as it was.", "In our tests the cohesive energies of 22 transition metals missed by 0.4 eV per atom on average, and a compound carries its elements' errors in proportion.", "The states at the Fermi level are averaged over about 0.1 eV.", "The formation energy is relative to antiferromagnetic δ-Mn (lower in r²SCAN than its usual form), hcp Ru and fcc Ir.", "Our list of phases has no other structure of this formula, so none was compared.", "r²SCAN can give a metal moments that are too large, or that the real one lacks, and can choose the wrong order."], "caution": "Some of these results are doubtful; see the notes after them.", "structure": {"cell": {"a": 3.822, "c": 3.766}, "sites": [["Mn", "1a", 0, 0, 0], ["Ru", "1c", 0.5, 0.5, 0], ["Ir", "2e", 0, 0.5, 0.5]], "relaxed_in": "r²SCAN", "before_relaxation": {"source": "a calculated one from the Alexandria database", "space_group": "P4/mmm", "cell": {"a": 3.813, "c": 3.797}, "sites": [["Mn", "1a", 0, 0, 0], ["Ru", "1c", 0.5, 0.5, 0], ["Ir", "2e", 0, 0.5, 0.5]]}}, "values": {"formation_energy_eV_per_atom": -0.169, "energy_above_hull_meV_per_atom": 93, "cohesive_energy_eV_per_atom": 6.11, "band_gap_eV": 0.0, "states_at_fermi_level_per_eV_per_atom": 0.81, "unenhanced_sommerfeld_coefficient_mJ_per_K2_per_mol_of_atoms": 1.9, "density_g_per_cm3": 16.31, "volume_Å3_per_atom": 13.76, "magnetic_order": "antiferromagnetic", "kind_of_order_is_decided_in_this_method": false, "net_moment_μB_per_formula_unit": 0.0, "formation_energy_with_spin_orbit_eV_per_atom": -0.176, "band_gap_with_spin_orbit_eV": 0.0, "states_at_fermi_level_with_spin_orbit_per_eV_per_atom": 0.82, "dimensions_of_bonding": 3, "is_polar": false, "nearest_neighbours_Å": {"Mn–Ir": 2.68, "Ru–Ir": 2.68}, "neighbours": {"Mn": "8 Ir at 2.68 Å and 4 Ru at 2.70 Å [cuboctahedron]", "Ru": "8 Ir at 2.68 Å and 4 Mn at 2.70 Å [cuboctahedron]", "Ir": "4 Mn at 2.68 Å, 4 Ru at 2.68 Å and 4 Ir at 2.70 Å [cuboctahedron]"}, "shortest_distances_of_other_pairs_Å": {"Mn–Mn": 3.77, "Ru–Ru": 3.77}, "lowest_mixture_of_other_formulas": [{"formula": "MnIr", "space_group": "P4/mmm", "share_of_atoms": 0.5, "formation_energy_eV_per_atom": -0.471, "structure_is_by_analogy": true}, {"formula": "RuIr", "space_group": "Pmma", "share_of_atoms": 0.5, "formation_energy_eV_per_atom": -0.052, "structure_is_from": "our own calculations"}], "energy_above_that_mixture_meV_per_atom": 93}, "notes_on_the_results": {"notes": ["The magnetic order is undecided, since the lowest states are too close to rank with confidence.", "In its magnetic order, a distortion shifts atoms by up to 0.01 Å, which is averaged out in the structure that is given."]}, "run_times": {"relaxation_and_ground_state": ["The learned potential PET-OMat, first guess at the structure, which DFT may not use (4 atoms): 8 s on 4 vCPUs (AMD EPYC).", "r²SCAN single point, 2 runs (4 atoms, spin-polarised): 12 s (150 k-points) and 34 s (768 k-points, light settings) on 4 vCPUs (Intel Xeon).", "r²SCAN relaxation (4 atoms, 686 k-points, spin-polarised, 6 steps): 18 s on 4 vCPUs (Intel Xeon).", "r²SCAN relaxation, 5 runs (spin-polarised): from 15 s (4 atoms, 3,888 k-points, 4 steps) to 21 s (8 atoms, 384 k-points, 5 steps) on 16 vCPUs (Intel Xeon), summing to 94 s.", "r²SCAN single point, 10 runs (spin-polarised): from 6 s (4 atoms, 800 k-points, light settings) to 55 s (16 atoms, 200 k-points, light settings) on 4 vCPUs, summing to 3.6 min.", "r²SCAN single point (16 atoms, 972 k-points, spin-polarised): 66 s on 16 vCPUs (Intel Xeon).", "r²SCAN single point with band energies (16 atoms, 972 k-points, bands at 111 k-points, spin-polarised): 99 s on 16 vCPUs (Intel Xeon).", "r²SCAN single point with density of states (16 atoms, 98 k-points, 784-point k-mesh for the density of states, spin-polarised): 31 s on 16 vCPUs (Intel Xeon).", "r²SCAN+SOC single point with density of states (16 atoms, 98 k-points, 784-point k-mesh for the density of states): 98 s on 16 vCPUs (Intel Xeon).", "Together these used 2.0 vCPU-hours."]}}